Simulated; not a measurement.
{"formula": "CaSiP2", "space_group": "I-42d", "property": "surface energy and band edges", "of": {"face": "(1 0 1)", "terminations": ["half a plane of Ca, with P at 0.63 Å beneath it as cut", "half a plane of Ca, with P at 1.03 Å beneath it as cut"]}, "method": {"name": "r²SCAN on a slab", "program": "dft"}, "notes": ["The cut leaves half of one plane on each side, and a face that ends in a whole plane can have very different values.", "The slab's two sides differ, so its energy and stress are their means, and any pair of numbers is in the order of the terminations.", "The slab is bare and stoichiometric. A learned potential (PET-OMat) chose its cut.", "The remaining notes are on the crystal's structure and ground state.", "The gap in r²SCAN is typically 20 to 30% too narrow, by our tests."], "caution": "Some of these results are doubtful; see the notes after them.", "structure": {"cell": {"a": 6.594, "c": 7.969}, "sites": [["Ca", "4a", 0, 0, 0], ["Si", "4b", 0, 0, 0.5], ["P", "8d", 0.3278, 0.25, 0.125]], "relaxed_in": "r²SCAN", "starting_structure": "a calculated one from the Alexandria database", "slab": {"atoms": 64, "thickness_A": 20.3, "surface_cell": {"a": 6.59, "b": 10.34, "gamma": 90.0}}}, "values": {"mean_surface_energy_J_per_m2": null, "ionisation_energy_eV": null, "electron_affinity_eV": null}, "ground_state": {"method": "r²SCAN", "program": "dft", "energy_above_hull_meV_per_atom": 27, "magnetic_order": "none"}, "notes_on_the_results": {"notes": ["As cut, the slab has an electric field inside, from a polar cut or from charge that passes between its sides, and it wasn't relaxed. Another termination of this face needn't have one. Such a field tilts a slab's levels, and makes its energy depend on its thickness. So its figures are unreliable, and none is given as a value.", "The cut breaks 8.8 Ca–P (2.90 Å) and 2.9 Si–P (2.24 Å) bonds per nm², besides 8.8 Ca–P (3.60 Å) contacts, for the two new faces together.", "The remaining notes are on the crystal's structure and ground state.", "Another structure of this formula, one from the Materials Project in space group P4_12_12, lies 13 meV per atom below the crystal."], "on_the_method": {"known_error": "None applies, since it gives no value."}}, "run_times": {"this_property": ["The learned potential PET-OMat, first guess at the structure, which DFT may not use (8 atoms): 10 s on 4 vCPUs (AMD EPYC).", "The learned potential PET-OMat, screening and relaxations of candidate slabs, 3 runs (at most 128 atoms): from 85 s (1 face) to 7.9 min (13 faces) on 16 vCPUs, summing to 12 min.", "r²SCAN relaxation in a fixed cell, 6 runs (cell with vacuum): from 19 s (24 atoms, 9 k-points, 6 steps) to 1.9 min (64 atoms, 12 k-points, 9 steps) on 16 vCPUs (Intel Xeon), summing to 5.6 min.", "r²SCAN single point, 10 runs: from 9 s (24 atoms, 4 k-points, cell with vacuum) to 99 s (8 atoms, 1,053 k-points) on 4 vCPUs (Intel Xeon), summing to 5.9 min.", "r²SCAN single point, 10 runs: from 24 s (48 atoms, 6 k-points, cell with vacuum) to 3.6 min (64 atoms, 54 k-points, cell with vacuum) on 16 vCPUs (Intel Xeon), summing to 12 min.", "r²SCAN single point with band energies, 3 runs (cell with vacuum): from 57 s (40 atoms, 16 k-points, bands at 20 k-points) to 1.9 min (64 atoms, 15 k-points, bands at 14 k-points) on 16 vCPUs (Intel Xeon), summing to 4.2 min.", "r²SCAN single point with band energies (8 atoms, 75 k-points, bands at 1 k-point): 8 s on 4 vCPUs (Intel Xeon).", "HSE06 single point with band energies (8 atoms, 75 k-points, bands at 4 k-points): 21 s on 16 vCPUs (Intel Xeon).", "HSE06 single point, 3 runs (cell with vacuum): from 24 s (24 atoms, 4 k-points) to 3.5 min (48 atoms, 6 k-points) on 16 vCPUs (Intel Xeon), summing to 4.4 min.", "Together these used 11 vCPU-hours.", "These runs were for 5 cuts of its faces together."]}}